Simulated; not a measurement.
{"formula": "V4Re", "space_group": "R-3m", "property": "plasma frequency and Fermi velocity", "method": {"name": "r²SCAN", "program": "The DFT code and BoltzTraP2 26.3.1", "known_error": "In our tests on 28 metals, its plasma frequencies missed the measured ones by 13% in the median and were mostly too high, most of all in the magnets Fe and FeSn, at 1.7 and 2.6 times the measured."}, "notes": ["BoltzTraP2 interpolated the bands from 2236 irreducible k-points. The sums over the Fermi surface are at 300 K, without spin–orbit coupling. The plasma frequency is Drude's, unscreened. All electrons are taken to have one mean free path λ, which isn't calculated. Correlations that make electrons heavier are left out."], "values": {"plasma_frequency_eV": 5.52, "rms_fermi_velocity_1e5_m_per_s": 3.75, "resistivity_times_mean_free_path_1e-16_ohm_m2": 6.85, "lowest_plasma_frequency_eV": 5.06, "highest_plasma_frequency_eV": 5.73, "resistivity_times_mean_free_path_along_best_axis_1e-16_ohm_m2": 6.31, "resistivity_times_mean_free_path_along_worst_axis_1e-16_ohm_m2": 8.26}, "structure": {"cell": {"a": 4.206, "c": 13.153}, "sites": [["V", "6c", 0, 0, 0.1965], ["V", "6c", 0, 0, 0.3995], ["Re", "3a", 0, 0, 0]], "relaxed_in": "r²SCAN", "starting_structure": "a calculated one from the Alexandria database"}, "ground_state": {"method": "r²SCAN", "program": "dft", "energy_above_hull_meV_per_atom": 0, "magnetic_order": "none"}, "notes_on_the_results": {"notes": ["The plasma frequency is 5.73 eV in the ab plane and 5.06 along c, with a root mean square of 5.52. On their own k-mesh, these sums have 1.11 states per eV and atom at the Fermi level.", "The resistivity times λ is 6.31 × 10⁻¹⁶ Ω m² in the ab plane and 8.26 along c, with a harmonic mean of 6.85."]}, "run_times": {"this_property": ["r²SCAN single point with band energies, 5 runs (5 atoms, 675 k-points): from 10 s (bands at 146 k-points) to 27 s (bands at 320 k-points) on 4 vCPUs (Intel Xeon), summing to 96 s.", "r²SCAN single point with band energies, 2 runs (5 atoms, 675 k-points): 8 s (bands at 786 k-points) and 14 s (bands at 2,236 k-points) on 16 vCPUs (Intel Xeon).", "BoltzTraP2, band interpolation and Boltzmann transport, 4 runs (5 atoms, 6 bands): from 9 s (146 irreducible k-points) to 31 s (2,236 irreducible k-points) on 4 vCPUs (Intel Xeon), summing to 61 s.", "Together these used 16 vCPU-minutes."]}}